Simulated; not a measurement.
{"formula": "AgTaO3", "space_group": "Pnma", "property": "lattice thermal conductivity", "of": {"temperature_K": 600}, "method": {"name": "the phonons' Boltzmann equation with three-phonon, four-phonon and isotope scattering, and wave-like tunnelling between branches, on forces from r²SCAN", "program": "The DFT code, phono3py 4.13 and FourPhonon 1.3, with our own scripts for the force constants", "known_error": "In our tests near 300 K, some in PBEsol, crystals that were too anharmonic for this method or had imaginary modes came out at 0.3 to 4 times the measured value."}, "notes": ["The crystal is taken as perfectly ordered, and any mixing of its elements on one kind of site, as in a solid solution, would usually lower the conductivity, and greatly if their masses differ widely.", "Wavevectors q are in the reciprocal axes of the conventional cell.", "The values leave out spin–orbit coupling.", "The remaining notes are on the crystal's structure and ground state.", "r²SCAN puts Cu's and Ag's filled d levels too high, so such a compound's gap is typically 0.8 to 1.5 eV too narrow, and can close."], "caution": "Some of these results are doubtful; see the notes after them.", "structure": {"cell": {"a": 5.585, "b": 7.851, "c": 5.525}, "sites": [["Ag", "4c", 0.0078, 0.25, 0.4983], ["Ta", "4a", 0, 0, 0], ["O", "4c", 0.4925, 0.25, 0.5585], ["O", "8d", 0.2233, 0.5295, 0.7226]], "relaxed_in": "r²SCAN", "starting_structure": "a calculated one from the Open Quantum Materials Database"}, "values": {"conductivity_W_per_m_K": null}, "ground_state": {"method": "r²SCAN", "program": "dft", "energy_above_hull_meV_per_atom": 0, "magnetic_order": "none"}, "notes_on_the_results": {"notes": ["The conductivity isn't settled, since at 600 K the calculated widths of its phonons are on average 11.2% of their frequencies, and we trust this perturbation theory only up to 8%. The fitted force constants give no imaginary phonon.", "The solution itself came to 2.44 W/(m K), as a mean over directions. That and the figures below may be far off, and count as no values. In our tests, crystals that were too anharmonic mostly came out at 0.4 to 0.9 times their measured conductivities, but CuI at 4 times. The force constants were fitted to the forces in 70 randomly displaced supercells, with Born charges found by perturbation theory with r²SCAN.", "By direction, the solution came to 2.50 W/(m K) along a, 2.27 along b and 2.56 along c.", "The heat capacity is 3.23 MJ/(m³ K). In displacements as large as classical thermal motion's, the cubic forces are 22% of the harmonic ones. The strongest bonds set that figure, which says little of a loosely held atom. Over all the modes, most of which carry little heat, the phonons' widths are on average 11.2% of their frequencies. Four-phonon collisions make 29% of the scattering of those that carry the heat.", "Half of the heat is carried by phonons below 124 cm⁻¹, and nine tenths below 367, in a spectrum that reaches 921 and whose widest gap runs from 434 to 481. Half is carried by free paths of over 1.0 nm, in modes that hold 10% of the heat capacity. Half is carried by phonons that are faster than 2.9 km/s, and half by those that live longer than 0.34 ps. These medians follow whichever modes still carry the heat, so more scattering can raise them.", "By frequency, in steps of 100 cm⁻¹ from zero, the shares of the heat are 38, 30, 12, 12, 1 and 4%, with 3% above 600. By branch, counted from the lowest at each wavevector, the first 6 carry 7, 8, 4, 4, 3 and 1%, and the other 54 together 75%.", "These are the 8 modes with the largest shares of the heat on this mesh of 405 wavevectors, each with its number of equivalent wavevectors, its frequency, speed and lifetime, and their joint share: branch 5 at q = (1/9, 1/5, 0), ×4, 58 cm⁻¹, 4.5 km/s, 1.8 ps, 0.8%; branch 5 at q = (0, 1/5, 1/9), ×4, 56 cm⁻¹, 4.7 km/s, 1.6 ps, 0.8%; branch 2 at q = (4/9, 1/5, 1/3), ×8, 54 cm⁻¹, 4.8 km/s, 1.0 ps, 0.7%; branch 1 at q = (0, 0, 1/9), ×2, 17 cm⁻¹, 2.2 km/s, 13 ps, 0.6%; branch 4 at q = (4/9, 1/5, 4/9), ×8, 54 cm⁻¹, 4.8 km/s, 0.92 ps, 0.6%; branch 2 at q = (1/3, 1/5, 4/9), ×8, 54 cm⁻¹, 4.3 km/s, 0.86 ps, 0.5%; branch 1 at q = (2/9, 1/5, 1/9), ×8, 41 cm⁻¹, 3.0 km/s, 1.6 ps, 0.4%; branch 1 at q = (1/9, 0, 0), ×2, 16 cm⁻¹, 2.2 km/s, 8.8 ps, 0.4%. The modes nearest Γ also stand for the longer waves that the mesh misses, so their shares, and those of the lowest frequencies, depend on the mesh. The four-phonon rates are sampled at random, so the lifetime and share of a mode that is scattered mostly that way can be far off.", "It would be 27% higher without four-phonon scattering, the same with one isotope of each element, and 2% lower by relaxation times, which treat every collision as resisting the flow. Tunnelling between modes gives 45% of it, or 1.1 W/(m K), which is left out of the shares of the heat above. In grains of 100 nm, whose walls scatter every phonon, it is 2.42 W/(m K), or 99% as much. That includes 1.1 W/(m K) of tunnelling, which was calculated again with the walls' scattering added to the modes' widths. Of the heat in those grains, tunnelling aside, half is carried below 124 cm⁻¹ and nine tenths below 368, and the lowest three branches carry 17%. With tunnelling, the conductivity within such a grain is 2.47 W/(m K) along a, 2.25 along b and 2.53 along c. Tunnelling isn't calculated again for the mean values without four-phonon scattering and with one isotope of each element, but is held at 1.1 W/(m K).", "By the fitted force constants, the lowest optical mode at Γ is 36 cm⁻¹, moving the atoms mostly along b, with 99% of its kinetic energy on Ta; and the lowest mode of the waves that double the cell, at q = (0, 1/2, 0), is 32 cm⁻¹, moving the atoms mostly along a, with 74% of its kinetic energy on Ta and 23% on Ag. Under 40 cm⁻¹ the fit can be off by tens of cm⁻¹, and can hide a weak instability. A mode can be low because its atoms are heavy, so these shares needn't show which atom is held most loosely.", "At 600 K its phonons are strongly damped. Heat then also shifts their frequencies, which is left out, and can change the value by a third or more.", "Its harmonic spectrum, by frozen waves, leaves it unsettled whether any mode is imaginary. The lowest came out at 11i cm⁻¹ at Γ."]}, "run_times": {"this_property": ["Drawing of randomly displaced supercells: 2 s on 4 vCPUs (AMD EPYC).", "r²SCAN single point, 68 runs: from 8 s (80 atoms, 4 k-points) to 40 s (80 atoms, 2×2×2 k-mesh) on 16 vCPUs, summing to 16 min.", "r²SCAN single point, 6 runs (60 atoms, 6 k-points): 23 to 73 s each on 4 vCPUs, summing to 4.0 min.", "r²SCAN DFPT permittivity and Born charges with their ground state (20 atoms, 72 k-points, further k-points of its own for the field's response): 28 s on 16 vCPUs (AMD EPYC).", "phono3py and FourPhonon, phonon Boltzmann transport with three-phonon scattering and randomly sampled four-phonon processes, after a fit of force constants to given forces (20 atoms, 405 three-phonon q-points): 4.9 min on 16 vCPUs (AMD EPYC).", "Together these used 6.1 vCPU-hours."]}}